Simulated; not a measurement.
{"material": "Rh2CuSn", "space_group": "Fm-3m (225)", "method": "Plane-wave PAW DFT in our DFT code, on a perfect, fully ordered crystal, which may really be disordered, or stable only at another pressure or temperature. The main method, r²SCAN, relaxed it at 0 K within its space group, and searched its primitive cell for a lower electronic or magnetic state. Its Fermi surface is in r²SCAN, PBEsol, LAK (the meta-GGA of Lebeda, Aschebrock and Kümmel), HSE06 and r²SCAN with spin–orbit coupling, all from that structure and any moments, with no further search. Spin–orbit coupling is left out unless it's named. The interpolated bands were cut into sheets at a row of energies, for a thermal mean at 295 K, and Chambers's formula was summed over the electrons' semiclassical orbits on them, without magnetic breakdown. Except in any section on phonons, the scattering isn't calculated. Every state is assumed to have either the same mean free path λ or the same relaxation time, whose size then cancels from the weak-field Hall coefficient.", "definitions": "The Hall tensor R is that of E = (R B) × J, and is negative for electrons. Its mean is a third of its trace. The Hall density is 1/|eR|, from that mean, and counts the carriers only for a single round pocket. ρλ is the resistivity times an equal path, and its mean is that of the mean conductivity. The Hall mobility is the size of the mean R over the mean resistivity, so in an anisotropic metal it mixes directions. It's left out where the anisotropy is extreme, or puts it above the mobility for every choice of axes. The ballistic conductance is per area of the named plane. x lies along a, y in the plane of a and b, and z at right angles to both.", "tests": "Our tests, as shares of a Hall tensor's largest component (or of 0.5e-10 m³/C, if that is more), for assumed scattering: in the main method, finer meshes and sheets moved about 4,000 metals' tensors at 0 K by a median 0.3%, about one in 100 by over 10%, and the worst by 56%. Our own sum over the triangles stands in for the orbits where the usual sheets failed, where ρλ differs over tenfold between directions, or where the tensors at 0 and 295 K lie very far apart. In PBEsol, VASP with BoltzTraP2 repeated 131 cells of up to 8 atoms within a median 2.5% for equal paths and 5% for equal times, though a tenth were over about 20% off, and the worst 73%. The finer settings moved the mean transverse magnetoresistance at 100 T nm by a median 0.3% of itself and up to 20%, where it's over 0.001%. HSE06's k-mesh is twice as coarse as the others', and neither it nor the phonons' meshes were tested.", "lab_check": "Our Hall coefficients missed their lab check, which was fixed beforehand for equal paths. In 15 nonmagnetic compounds at room temperature, two of them silicides and none an aluminide, the main method's differed from the measured ones by a median 59%, with one sign wrong, and 5 of 14 elements' signs were wrong too. For equal times the compounds' differed by 57%, with no sign wrong. With the phonons' own scattering they differed by 39%, with no sign wrong, in the 14 that gave a value. Most of the measurements are of films or were read off figures, and three doubtful ones were left out. Other studies of three of our worst misses, which we looked for only afterwards, differ from those used by up to tenfold and lie nearer to ours, so these figures may overstate our errors up to twofold.", "with_the_phonons'_scattering": {"method": "The linearised Boltzmann equation was solved at 295 K, at each functional's own 0 K lattice and without spin–orbit coupling, with harmonic phonons and their couplings from density-functional perturbation theory. It leaves out thermal expansion, anharmonicity, defects and all other scattering. The mean free path is ρλ over the resistivity, averaged over three axes.", "by_method": {"r²SCAN": {"Hall_coefficient_1e-10_m3_C": 3.24, "resistivity_uohm_cm": 4.64, "mean_free_path_nm": 29.0, "Hall_mobility_cm2_V_s": 70.0, "cell_lengths_A": [6.154, 6.154, 6.154]}, "PBEsol": {"Hall_coefficient_1e-10_m3_C": 3.2, "resistivity_uohm_cm": 4.76, "mean_free_path_nm": 28.3, "Hall_mobility_cm2_V_s": 67.0, "cell_lengths_A": [6.128, 6.128, 6.128]}, "RPBE": {"Hall_coefficient_1e-10_m3_C": 3.33, "resistivity_uohm_cm": 5.46, "mean_free_path_nm": 25.9, "Hall_mobility_cm2_V_s": 61.0, "cell_lengths_A": [6.263, 6.263, 6.263]}}, "the_resistivity's_lab_check": "This method missed its lab check. At room temperature the main method differed from the measured phonon-limited resistivities of 10 compounds by a factor of 1.6 on average (7 too low). Studies of one compound can differ by 70%. It differed from 16 less certain values, most of which include defects' resistance, by a factor of 1.9 on average (15 too low)."}, "Hall_coefficient_at_295_K_for_assumed_scattering_1e-10_m3_C": {"r²SCAN": {"equal_mean_free_paths": 4.26, "equal_relaxation_times": 3.21}, "PBEsol": {"equal_mean_free_paths": 4.29, "equal_relaxation_times": 3.21}, "LAK": {"equal_mean_free_paths": 4.23, "equal_relaxation_times": 3.21}, "HSE06": {"equal_mean_free_paths": 4.12, "equal_relaxation_times": 3.19}, "r²SCAN with spin–orbit coupling": {"equal_mean_free_paths": 4.29, "equal_relaxation_times": 3.15}}, "its_mean_for_equal_paths": {"sign": "All 5 methods with a value have it positive, though they share that assumption.", "range_across_methods_1e-10_m3_C": 0.17, "as_percent_of_their_mean_size": 4.0}, "from_that_mean": {"r²SCAN": {"sign": "as of holes", "Hall_density_1e22_per_cm3": 1.47, "Hall_density_per_atom": 0.214, "Hall_mobility_for_each_nm_of_path_cm2_V_s": 3.16}, "PBEsol": {"sign": "as of holes", "Hall_density_1e22_per_cm3": 1.46, "Hall_density_per_atom": 0.212, "Hall_mobility_for_each_nm_of_path_cm2_V_s": 3.15}, "LAK": {"sign": "as of holes", "Hall_density_1e22_per_cm3": 1.48, "Hall_density_per_atom": 0.215, "Hall_mobility_for_each_nm_of_path_cm2_V_s": 3.15}, "HSE06": {"sign": "as of holes", "Hall_density_1e22_per_cm3": 1.52, "Hall_density_per_atom": 0.221, "Hall_mobility_for_each_nm_of_path_cm2_V_s": 3.15}, "r²SCAN with spin–orbit coupling": {"sign": "as of holes", "Hall_density_1e22_per_cm3": 1.46, "Hall_density_per_atom": 0.212, "Hall_mobility_for_each_nm_of_path_cm2_V_s": 3.15}}, "by_band_in_r²SCAN_for_equal_paths": {"about": "The bands near the Fermi level, upwards in energy, but for those with next to no part. Two that a screw axis sticks together on a face of the zone count as one.", "bands": [{"percent_of_the_conductivity": 3.1, "part_of_the_mean_Hall_coefficient_1e-10_m3_C": 0.391}, {"percent_of_the_conductivity": 25.1, "part_of_the_mean_Hall_coefficient_1e-10_m3_C": 2.05}, {"percent_of_the_conductivity": 71.6, "part_of_the_mean_Hall_coefficient_1e-10_m3_C": 1.86}, {"percent_of_the_conductivity": 0.2, "part_of_the_mean_Hall_coefficient_1e-10_m3_C": -0.049}]}, "magnetoresistance": {"about": "The rise of the resistivity in a field, in % and to no finer than 0.001, for equal paths. It depends only on the field times the path. A mean is over fields and currents along x, y and z. These values have no lab check.", "transverse_mean": {"r²SCAN": {"100 T nm": 0.41, "1000 T nm": 16.0}, "PBEsol": {"100 T nm": 0.43, "1000 T nm": 16.0}, "LAK": {"100 T nm": 0.4, "1000 T nm": 15.0}, "HSE06": {"100 T nm": 0.35, "1000 T nm": 16.0}, "r²SCAN with spin–orbit coupling": {"100 T nm": 0.4, "1000 T nm": 15.0}}, "longitudinal_mean": {"r²SCAN": {"100 T nm": 0.071, "1000 T nm": 1.7}, "PBEsol": {"100 T nm": 0.069, "1000 T nm": 1.7}, "LAK": {"100 T nm": 0.072, "1000 T nm": 1.8}, "HSE06": {"100 T nm": 0.08, "1000 T nm": 1.8}, "r²SCAN with spin–orbit coupling": {"100 T nm": 0.069, "1000 T nm": 1.7}}}, "Fermi_surface": {"r²SCAN": {"rho_lambda_1e-16_ohm_m2": 13.5, "mean_speed_1e5_m_s": 7.14, "ballistic_conductance_1e15_S_m2": {"(001)": 0.586, "(110)": 0.537, "(111)": 0.556}}, "PBEsol": {"rho_lambda_1e-16_ohm_m2": 13.6, "mean_speed_1e5_m_s": 6.8, "ballistic_conductance_1e15_S_m2": {"(001)": 0.581, "(110)": 0.532, "(111)": 0.551}}, "LAK": {"rho_lambda_1e-16_ohm_m2": 13.4, "mean_speed_1e5_m_s": 7.21, "ballistic_conductance_1e15_S_m2": {"(001)": 0.588, "(110)": 0.54, "(111)": 0.559}}, "HSE06": {"rho_lambda_1e-16_ohm_m2": 13.1, "mean_speed_1e5_m_s": 8.93, "ballistic_conductance_1e15_S_m2": {"(001)": 0.598, "(110)": 0.556, "(111)": 0.573}}, "r²SCAN with spin–orbit coupling": {"rho_lambda_1e-16_ohm_m2": 13.6, "mean_speed_1e5_m_s": 7.07, "ballistic_conductance_1e15_S_m2": {"(001)": 0.581, "(110)": 0.531, "(111)": 0.55}}}, "at_0_K": {"Hall_coefficient_1e-10_m3_C": {"r²SCAN": {"equal_mean_free_paths": 4.29, "equal_relaxation_times": 3.23}}, "largest_change_of_a_component_with_finer_meshes_and_sheets_in_r²SCAN": {"equal_mean_free_paths": {"1e-10_m3_C": 0.004, "percent_of_the_largest_component": 0.1}, "equal_relaxation_times": {"1e-10_m3_C": 0.002, "percent_of_the_largest_component": 0.1}}}, "copper_calculated_likewise": {"Hall_coefficient_at_295_K_1e-10_m3_C": {"with_the_phonons'_scattering": {"r²SCAN": -0.399, "PBEsol": -0.389, "RPBE": -0.477}, "equal_mean_free_paths": {"r²SCAN": -0.357, "PBEsol": -0.358, "LAK": -0.35, "HSE06": -0.375}, "equal_relaxation_times": {"r²SCAN": -0.452, "PBEsol": -0.453, "LAK": -0.444, "HSE06": -0.472}}, "transverse_magnetoresistance_at_100_T_nm_percent": {"r²SCAN": 0.027, "PBEsol": 0.027, "LAK": 0.027, "HSE06": 0.028}}, "structure_in_r²SCAN": {"conventional_cell": {"lengths_A": [6.1543, 6.1543, 6.1543], "angles_deg": [90.0, 90.0, 90.0]}, "primitive_vectors_A": [[0.0, 3.0772, 3.0772], [3.0772, 0.0, 3.0772], [3.0772, 3.0772, 0.0]], "fractional_sites": [["Rh", 0.25, 0.25, 0.25], ["Rh", 0.75, 0.75, 0.75], ["Cu", 0.0, 0.0, 0.0], ["Sn", 0.5, 0.5, 0.5]]}, "run_times": ["r²SCAN relaxation of the crystal, with a search for lower electronic states, in our DFT code (4 atoms): 44 s on 32 vCPUs (AMD EPYC 9755).", "r²SCAN Fermi sheets at 295 K, with their orbits in a magnetic field, in our DFT code (4 atoms): 167 s on 16 vCPUs (AMD EPYC 9755).", "r²SCAN Fermi sheets at 0 K, with their orbits in a magnetic field, in our DFT code, 2 runs (4 atoms): 15 to 22 s each on 16 vCPUs (AMD EPYC).", "PBEsol Fermi sheets at 295 K, with their orbits in a magnetic field, in our DFT code (4 atoms): 32 s on 16 vCPUs (AMD EPYC).", "LAK Fermi sheets at 295 K, with their orbits in a magnetic field, in our DFT code (4 atoms): 38 s on 16 vCPUs (AMD EPYC 9R45).", "HSE06 Fermi sheets at 295 K, with their orbits in a magnetic field, in our DFT code (4 atoms): 47 s on 16 vCPUs (AMD EPYC).", "r²SCAN with spin–orbit coupling Fermi sheets at 295 K, with their orbits in a magnetic field, in our DFT code (4 atoms): 44 s on 16 vCPUs (AMD EPYC).", "r²SCAN phonons and their Hall coefficient, in our DFT code (4 atoms): 383 s on 32 vCPUs (Intel Xeon).", "PBEsol relaxation of the crystal, with a search for lower electronic states, in our DFT code (4 atoms): 58 s on 32 vCPUs (Intel Xeon).", "PBEsol phonons and their Hall coefficient, in our DFT code (4 atoms): 502 s on 32 vCPUs (Intel Xeon).", "RPBE relaxation of the crystal, with a search for lower electronic states, in our DFT code (4 atoms): 16 s on 32 vCPUs (AMD EPYC).", "RPBE phonons and their Hall coefficient, in our DFT code (4 atoms): 545 s on 32 vCPUs (AMD EPYC 9755)."]}